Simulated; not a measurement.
{"formula": "ScAu2Al", "space_group": "Fm-3m", "property": "plasma frequency and Fermi velocity", "method": {"name": "r²SCAN", "program": "The DFT code and BoltzTraP2 26.3.1", "known_error": "In our tests on 28 metals, its plasma frequencies missed the measured ones by 13% in the median and were mostly too high, most of all in the magnets Fe and FeSn, at 1.7 and 2.6 times the measured."}, "notes": ["BoltzTraP2 interpolated the bands from 104 irreducible k-points. The sums over the Fermi surface are at 300 K, without spin–orbit coupling. The plasma frequency is Drude's, unscreened. All electrons are taken to have one mean free path λ, which isn't calculated. Correlations that make electrons heavier are left out."], "structure": {"cell": {"a": 6.549}, "sites": [["Sc", "4a", 0, 0, 0], ["Au", "8c", 0.25, 0.25, 0.25], ["Al", "4b", 0.5, 0.5, 0.5]], "relaxed_in": "r²SCAN", "starting_structure": "a calculated one from the Materials Project"}, "values": {"plasma_frequency_eV": 6.38, "rms_fermi_velocity_1e5_m_per_s": 7.61, "resistivity_times_mean_free_path_1e-16_ohm_m2": 10.3}, "ground_state": {"method": "r²SCAN", "program": "dft", "energy_above_hull_meV_per_atom": 30, "magnetic_order": "none"}, "run_times": {"this_property": ["r²SCAN single point with band energies, 3 runs (4 atoms, 9×9×9 k-mesh): from 6 s (bands at 45 k-points) to 10 s (bands at 320 k-points) on 4 vCPUs (AMD EPYC), summing to 23 s.", "BoltzTraP2, band interpolation and Boltzmann transport, 2 runs (4 atoms, 3 bands): 8 s (104 irreducible k-points) and 11 s (45 irreducible k-points) on 4 vCPUs (Intel Xeon).", "Together these used 2.8 vCPU-minutes."]}}